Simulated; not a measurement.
{"formula": "TiS2", "space_group": "P6_3/mmc", "property": "one free layer's structure and bands, and the energy to peel it off the crystal", "method": {"name": "r²SCAN+rVV10, with HSE06 for the gap that is marked so", "program": "dft", "known_error": "In our tests its exfoliation energies lay within the wide scatter of measurements for three crystals and 35% under the one measurement for a fourth, the gaps of 11 monolayers were on average a fifth narrower than tunnelling spectra give on a substrate (which itself narrows them), and the ionisation energies of three dichalcogenides were within 0.15 eV of the usual values on a substrate, so that with the narrow gaps their affinities came out 0.4 to 0.6 eV too large, while wide-gap BN's ionisation energy was 1.5 eV too small. Those tests were all without HSE06."}, "notes": ["The layer's values leave out spin–orbit coupling.", "The shortest contact between the crystal's layers is S–S.", "The layer was relaxed with about 14 Å of vacuum between its images, keeping its symmetry, and wasn't tested for distortions or unstable vibrations. Its cell is converged to about 0.3% by its stress, with any steps made between relaxations in fixed cells.", "The space group and the ground state are the bulk crystal's, as are the sizes of the errors in the later notes, though their warnings about the method hold for the layer too."], "caution": "Some of these results are doubtful; see the notes after them.", "values": {"exfoliation_energy_meV_per_Å2": 13.3, "exfoliation_energy_meV_per_atom": 45, "exfoliation_energy_from_a_better_stacking_meV_per_Å2": 19.5, "layer_band_gap_eV": 0.29, "layer_gap_is_direct": false, "layer_least_direct_gap_eV": 0.62, "layer_valence_top_at": "Γ", "layer_conduction_bottom_at": "M", "layer_band_gap_hse06_eV": 0.79, "layer_ionisation_energy_eV": 6.08, "layer_electron_affinity_eV": 5.79, "layer_magnetic_order": "none", "layer_thickness_between_outermost_nuclei_Å": 2.81, "layer_strain_when_freed_percent": 0.0, "layer_spacing_in_the_crystal_Å": 6.3, "shortest_contact_between_layers_Å": 3.49}, "structure": {"free_layer": {"layer_group_in_its_standard_setting": "p-3m1", "cell": {"a": 3.411, "b": 3.411, "gamma": 120.0}, "columns": ["element", "x", "y", "height_Å"], "atoms": [["Ti", 0.0, 0.0, 0.0], ["S", 0.3333, 0.6667, -1.406], ["S", 0.6667, 0.3333, 1.406]], "relaxed_in": "r²SCAN+rVV10"}, "bulk_crystal": {"cell": {"a": 3.411, "c": 12.595}, "sites": [["Ti", "2a", 0, 0, 0], ["S", "4f", "1/3", "2/3", 0.1115]], "relaxed_in": "r²SCAN+rVV10", "starting_structure": "a calculated one from the Alexandria database"}}, "ground_state": {"method": "r²SCAN+rVV10", "program": "dft", "energy_above_hull_meV_per_atom": 27, "magnetic_order": "none"}, "notes_on_the_results": {"notes": ["By an estimate from runs of rigid layers, the crystal would gain 6.1 meV/Å² by sliding its layers to another stacking.", "Where the edges lie is less sure than the gap, since other valleys may come close.", "In HSE06, by the DFT code, at the same positions and without spin–orbit coupling, the layer's gap is 0.79 eV, indirect by 0.39 eV. The crystal's gap in HSE06 is 0.59 eV.", "The remaining notes are on the crystal's structure and ground state.", "The crystal lies 27 meV per atom above another structure of this formula, one from the Materials Project in space group P-3m1.", "In r²SCAN+rVV10, a gap as narrow as this crystal's is often half the real one, or less."]}, "run_times": {"this_property": ["r²SCAN+rVV10 single point, 20 runs: from 6 s to 27 s (both of those: 6 atoms, 243 k-points) on 4 vCPUs (AMD EPYC), summing to 5.3 min.", "r²SCAN+rVV10 relaxation in a fixed cell, 2 runs (3 atoms, 81 k-points, cell with vacuum, 3 steps): 6 to 7 s each on 4 vCPUs (AMD EPYC).", "r²SCAN+rVV10 single point with band energies, 2 runs (3 atoms, 81 k-points, cell with vacuum): 7 s (bands at 22 k-points) and 18 s (bands at 103 k-points) on 4 vCPUs (AMD EPYC).", "HSE06 single point with band energies, 2 runs: 11 s (3 atoms, 144 k-points, bands at 2 k-points) and 11 s (6 atoms, 192 k-points, bands at 1 k-point) on 16 vCPUs (AMD EPYC).", "HSE06 single point, 2 runs: 19 s (6 atoms, 192 k-points) and 25 s (3 atoms, 144 k-points) on 16 vCPUs (AMD EPYC).", "Together these used 41 vCPU-minutes."]}}